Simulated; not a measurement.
{"material": "amorphous SiO₂/largely crystalline HfO₂ with an oxide layer of 50% Sc and 50% Sr", "family": "dipole layers between amorphous silica and largely crystalline hafnia", "design": {"dopant": "Sr", "codopant": "Sc", "share": 50}, "added_cations_1e14_per_cm2": {"Sc": 3.63, "Sr": 3.63}, "method": "Learned potentials made this structure. NEP89 quenched the two films, and PET-MAD relaxed them, and then, with every mass set to 25 u, melted the middle of the stack at 5000 K, held it at 3200 K for 4.5 ps, cooled it to 1400 K in 9 ps and then to 100 K, and relaxed it. r²SCAN at 500 eV (PAW, Γ point, dipole correction) then relaxed it for up to 12 steps, towards 0.12 eV/Å. Atoms tagged 0 stayed where the potentials put them, and those tagged 2 moved as one body. The undoped stacks' and crystalline oxides' values were calculated beforehand in the DFT code, with the same PAW files. A threshold shift is the vacuum step of a blank, which is the same stack with a layer of HfO₂, less this stack's.", "check_against_measurements": "This method missed its check: for six elements, differences between mean shifts were 0.32 V off, where 0.25 was allowed and predicting no change gives 0.44. That supports a large change's direction, and not its size. The other quantities are unchecked. Measured with Sc alone, in other stacks: −0.05 V for a whole film of its oxide, with fixed charge taken out (Adachi et al., ECS Transactions 11(4), 157, 2007). Measured with Sr alone, in other stacks: the most negative of five caps of unknown dose (Kirsch et al., Applied Physics Letters, 2008), whose shifts were 0.25 to 0.6 V in size (Sivasubramani et al., VLSI Symposium 2007).", "limits": "There is no silicon channel, gate metal or fixed charge, and the layer was put at the interface by hand. The potentials have no explicit long-range electrostatics. PET-MAD's energies favour large dipoles more than r²SCAN's do, so it probably exaggerates differences between layers. The slab's free faces can set its gap. The melt's height is fixed by an assumed volume for each oxide, which the added thickness mostly repeats.", "note": "This is one small glass. Its step scatters from glass to glass by 0.6 to 1.2 V, depending on the layer, so only the mean of many is a prediction. A state's shares are as the DFT code divides it among the atoms, and another division would give other shares.", "zero_of_the_shifts": "The blank only adds HfO₂ to HfO₂, which should shift nothing, yet its vacuum step lies 0.26 ± 0.05 V from that of the stack with no layer, for an unknown cause. So the zero of these shifts is unsure by about that much, and those from the blank were mostly more negative than the measured ones.", "threshold_shift_of_all_cells_V": {"mean": -0.715, "standard_error": 0.079, "cells": 128, "mean_from_the_stack_with_no_layer": -0.45}, "r2SCAN": {"vacuum_step_hafnia_less_silica_eV": -1.163, "slab_gap_eV": 4.393, "highest_filled_state_shares": {"O": 0.94, "Si": 0.05, "Hf": 0.0, "Sr": 0.01, "Sc": 0.0}, "lowest_empty_state_shares": {"O": 0.41, "Si": 0.0, "Hf": 0.49, "Sr": 0.01, "Sc": 0.09}, "threshold_shift_V": -0.103, "largest_force_left_eV_per_angstrom": 0.095, "dopants": {"Sc": {"effective_coordination_number": 5.02, "oxygen_bond_angstrom": 2.079, "share_of_its_oxygens_on_Si": 0.53, "share_of_its_oxygens_on_Hf": 0.53}, "Sr": {"effective_coordination_number": 5.37, "oxygen_bond_angstrom": 2.528, "share_of_its_oxygens_on_Si": 0.86, "share_of_its_oxygens_on_Hf": 0.27}}, "Si_O_Si_bridges": 40, "oxygens_on_one_Si": 16, "O_O_bonds": 0}, "structure_from_the_learned_potentials": {"cell_angstrom": [10.5, 10.5, 29.0], "elements": "O O Si O O O O O O Si Si O Si Si Si O O O Si O O O Si O O O Si Si O O Si O O O Si O Si O O Si O O O O O Si O Si O Si Si O O Si Si Si O O O O O Si O O O O Si Si O O O O Hf O O Hf Hf O O Hf O O O Hf O O O O O O O O O Hf O O O Hf Hf O O Hf O Hf O O Hf O Hf O Hf O O O Hf O Hf Hf O O O O O Hf Hf O Hf Hf Hf Hf O O O O O O Hf O O O O Hf O O Sr O Sr O O Sr Sc Sc O O Sc O O Sc O O Sr O", "tags": "011110111000001011111011111000010110111000100010011000110110111011010101211221211111222112112222112221111222212121111222221121121111112211222222111111111111111111", "positions_angstrom": [[4.499, 5.243, 8.134], [5.818, 0.035, 12.4], [6.268, 4.082, 11.485], [1.451, 7.081, 13.66], [1.736, 8.603, 11.427], [5.368, 9.921, 7.964], [7.485, 3.664, 10.522], [8.59, 0.136, 14.55], [8.992, 6.044, 13.373], [0.792, 3.009, 8.785], [7.914, 2.068, 6.51], [8.447, 5.785, 8.644], [2.76, 0.124, 5.77], [0.438, 2.083, 6.0], [9.396, 5.752, 11.822], [2.792, 8.955, 5.357], [5.692, 7.616, 19.692], [10.036, 8.822, 13.118], [7.379, 6.355, 13.553], [8.024, 6.177, 11.08], [9.712, 4.155, 11.759], [0.823, 3.657, 5.615], [3.243, 8.27, 10.871], [6.1, 1.052, 10.003], [1.73, 2.571, 10.046], [9.777, 3.046, 9.389], [2.482, 2.418, 11.525], [3.788, 9.513, 8.158], [1.086, 4.467, 8.066], [6.609, 2.054, 5.505], [2.963, 7.455, 6.188], [6.091, 6.87, 9.437], [4.731, 3.863, 5.88], [5.838, 2.684, 12.212], [4.763, 5.963, 9.565], [4.02, 1.155, 5.352], [3.486, 7.248, 16.136], [8.24, 8.395, 9.682], [4.147, 8.144, 12.198], [8.201, 5.135, 7.187], [9.337, 1.757, 5.757], [6.716, 5.608, 6.618], [0.082, 6.737, 11.432], [8.079, 3.522, 7.215], [2.84, 0.066, 7.389], [6.01, 0.874, 8.38], [5.08, 4.797, 10.68], [5.057, 2.26, 6.038], [9.622, 5.495, 6.417], [8.969, 3.014, 10.765], [5.353, 1.26, 11.475], [3.342, 8.028, 7.665], [1.396, 0.926, 5.31], [5.08, 5.308, 6.605], [9.858, 9.608, 14.616], [0.742, 7.836, 12.466], [7.493, 1.018, 7.701], [1.701, 1.39, 12.64], [5.432, 4.394, 16.247], [1.676, 6.366, 6.204], [3.483, 6.788, 10.159], [2.133, 0.741, 14.111], [8.951, 1.662, 11.599], [4.261, 6.503, 5.807], [3.561, 9.426, 9.775], [6.505, 4.999, 12.876], [0.707, 5.04, 6.554], [7.728, 6.92, 9.612], [0.707, 1.94, 7.582], [3.8, 1.513, 11.179], [5.08, 1.998, 7.651], [2.417, 1.855, 15.253], [9.116, 4.725, 22.151], [9.064, 7.551, 19.661], [0.608, 4.923, 17.86], [3.865, 2.138, 23.256], [7.365, 2.139, 23.259], [5.651, 10.281, 19.794], [5.614, 6.087, 23.632], [1.943, 9.02, 18.272], [2.146, 10.26, 20.02], [3.77, 10.193, 17.972], [9.066, 10.175, 19.99], [7.231, 1.009, 15.984], [0.361, 8.862, 21.875], [9.118, 3.283, 23.681], [3.864, 8.861, 21.872], [7.619, 10.333, 17.86], [0.339, 7.655, 18.027], [3.869, 6.139, 21.673], [5.581, 2.29, 19.806], [7.07, 5.18, 18.007], [7.359, 8.86, 21.874], [9.109, 9.974, 22.158], [7.363, 6.141, 21.673], [9.11, 0.839, 23.631], [2.354, 7.506, 19.514], [0.266, 6.159, 19.504], [5.612, 9.977, 22.161], [7.369, 3.611, 21.865], [2.114, 3.28, 23.674], [0.211, 1.068, 19.629], [8.049, 2.719, 15.121], [5.628, 3.703, 18.268], [9.115, 5.088, 20.044], [0.365, 6.142, 21.672], [5.617, 4.727, 22.15], [5.614, 0.842, 23.637], [0.362, 7.384, 23.261], [6.921, 2.194, 17.656], [3.863, 7.385, 23.261], [3.916, 4.945, 18.305], [9.109, 8.529, 23.686], [5.671, 4.999, 20.073], [7.423, 6.346, 19.591], [2.75, 5.847, 15.903], [7.415, 1.219, 19.479], [0.363, 2.138, 23.255], [2.113, 6.085, 23.628], [3.867, 3.609, 21.863], [2.113, 0.838, 23.628], [0.361, 0.89, 21.672], [6.851, 7.824, 13.261], [9.164, 8.89, 18.155], [7.36, 7.385, 23.262], [9.657, 8.69, 15.915], [2.237, 3.906, 18.288], [2.113, 9.972, 22.156], [5.758, 9.121, 18.088], [4.059, 6.448, 19.626], [5.592, 1.856, 15.182], [3.903, 2.38, 17.783], [2.026, 4.94, 20.027], [0.314, 10.28, 18.047], [3.871, 0.89, 21.674], [2.113, 8.528, 23.684], [3.853, 1.106, 19.498], [1.901, 2.238, 19.356], [7.36, 0.891, 21.675], [0.365, 3.61, 21.861], [5.61, 8.532, 23.69], [2.117, 4.724, 22.15], [9.113, 6.087, 23.63], [5.616, 3.285, 23.676], [8.088, 9.782, 11.562], [5.715, 10.0, 16.156], [9.936, 2.296, 13.712], [2.397, 8.419, 16.389], [4.505, 7.394, 17.498], [0.405, 6.513, 15.802], [4.052, 0.959, 16.084], [5.076, 9.028, 13.663], [4.645, 7.413, 14.987], [0.694, 0.068, 14.58], [6.187, 6.266, 16.562], [7.271, 5.793, 15.056], [7.331, 7.78, 17.695], [6.418, 3.671, 14.729], [3.453, 10.303, 14.239], [9.151, 2.205, 19.426], [3.394, 5.743, 13.3], [2.664, 3.79, 12.266]]}, "structure_after_r2SCAN": {"cell_angstrom": [10.5, 10.5, 29.0], "elements": "O O Si O O O O O O Si Si O Si Si Si O O O Si O O O Si O O O Si Si O O Si O O O Si O Si O O Si O O O O O Si O Si O Si Si O O Si Si Si O O O O O Si O O O O Si Si O O O O Hf O O Hf Hf O O Hf O O O Hf O O O O O O O O O Hf O O O Hf Hf O O Hf O Hf O O Hf O Hf O Hf O O O Hf O Hf Hf O O O O O Hf Hf O Hf Hf Hf Hf O O O O O O Hf O O O O Hf O O Sr O Sr O O Sr Sc Sc O O Sc O O Sc O O Sr O", "tags": "011110111000001011111011111000010110111000100010011000110110111011010101211221211111222112112222112221111222212121111222221121121111112211222222111111111111111111", "positions_angstrom": [[4.499, 5.243, 8.134], [5.84, 0.041, 12.373], [6.261, 4.089, 11.374], [1.454, 7.011, 13.43], [1.752, 8.621, 11.294], [5.368, 9.921, 7.964], [7.441, 3.686, 10.368], [8.574, 0.036, 14.24], [9.103, 6.083, 13.232], [0.792, 3.009, 8.785], [7.914, 2.068, 6.51], [8.447, 5.785, 8.644], [2.76, 0.124, 5.77], [0.438, 2.083, 6.0], [9.439, 5.758, 11.672], [2.792, 8.955, 5.357], [5.691, 7.515, 19.362], [10.022, 8.755, 12.852], [7.47, 6.352, 13.399], [8.043, 6.253, 11.026], [9.665, 4.15, 11.644], [0.823, 3.657, 5.615], [3.275, 8.284, 10.827], [6.114, 1.058, 9.993], [1.732, 2.549, 10.011], [9.762, 3.041, 9.317], [2.457, 2.348, 11.48], [3.788, 9.513, 8.158], [1.086, 4.467, 8.066], [6.609, 2.054, 5.505], [2.963, 7.455, 6.188], [6.077, 6.866, 9.436], [4.731, 3.863, 5.88], [5.862, 2.708, 12.155], [4.745, 5.973, 9.547], [4.02, 1.155, 5.352], [3.458, 7.117, 15.856], [8.205, 8.434, 9.538], [4.198, 8.139, 12.119], [8.201, 5.135, 7.187], [9.337, 1.757, 5.757], [6.716, 5.608, 6.618], [0.136, 6.687, 11.188], [8.079, 3.522, 7.215], [2.84, 0.066, 7.389], [6.01, 0.874, 8.38], [5.006, 4.789, 10.662], [5.057, 2.26, 6.038], [9.622, 5.495, 6.417], [8.913, 3.021, 10.658], [5.366, 1.257, 11.459], [3.342, 8.028, 7.665], [1.396, 0.926, 5.31], [5.08, 5.308, 6.605], [9.817, 9.493, 14.35], [0.751, 7.788, 12.25], [7.493, 1.018, 7.701], [1.649, 1.256, 12.484], [5.422, 4.304, 15.92], [1.676, 6.366, 6.204], [3.46, 6.789, 10.121], [2.078, 0.612, 13.952], [8.875, 1.674, 11.488], [4.261, 6.503, 5.807], [3.61, 9.454, 9.765], [6.587, 5.014, 12.712], [0.707, 5.04, 6.554], [7.717, 6.955, 9.551], [0.707, 1.94, 7.582], [3.819, 1.513, 11.156], [5.08, 1.998, 7.651], [2.329, 1.738, 15.091], [9.125, 4.609, 21.785], [9.07, 7.432, 19.311], [0.593, 4.804, 17.499], [3.873, 2.022, 22.89], [7.373, 2.023, 22.892], [5.654, 10.169, 19.454], [5.622, 5.971, 23.265], [1.938, 8.917, 17.925], [2.146, 10.163, 19.658], [3.791, 10.105, 17.626], [9.072, 10.063, 19.627], [7.221, 0.908, 15.664], [0.369, 8.746, 21.509], [9.126, 3.167, 23.314], [3.873, 8.745, 21.506], [7.597, 10.21, 17.505], [0.348, 7.546, 17.687], [3.877, 6.023, 21.306], [5.584, 2.182, 19.487], [7.089, 5.055, 17.667], [7.367, 8.744, 21.507], [9.118, 9.858, 21.792], [7.371, 6.025, 21.306], [9.118, 0.723, 23.264], [2.369, 7.413, 19.164], [0.263, 6.03, 19.14], [5.621, 9.861, 21.795], [7.378, 3.495, 21.498], [2.122, 3.164, 23.308], [0.226, 0.966, 19.261], [8.065, 2.608, 14.877], [5.641, 3.603, 17.944], [9.121, 4.968, 19.682], [0.373, 6.026, 21.305], [5.626, 4.611, 21.783], [5.622, 0.726, 23.271], [0.37, 7.268, 22.895], [6.909, 2.067, 17.34], [3.872, 7.269, 22.895], [3.932, 4.834, 17.963], [9.117, 8.413, 23.319], [5.686, 4.894, 19.718], [7.428, 6.236, 19.234], [2.7, 5.727, 15.647], [7.426, 1.101, 19.138], [0.371, 2.022, 22.889], [2.121, 5.969, 23.261], [3.875, 3.493, 21.496], [2.121, 0.722, 23.262], [0.369, 0.774, 21.305], [6.922, 7.826, 13.177], [9.158, 8.775, 17.813], [7.368, 7.269, 22.896], [9.574, 8.548, 15.617], [2.249, 3.813, 17.895], [2.121, 9.856, 21.79], [5.752, 9.009, 17.768], [4.059, 6.339, 19.274], [5.595, 1.767, 14.893], [3.932, 2.284, 17.452], [2.032, 4.827, 19.651], [0.311, 10.171, 17.687], [3.879, 0.774, 21.308], [2.121, 8.412, 23.318], [3.858, 1.017, 19.155], [1.899, 2.133, 18.96], [7.369, 0.775, 21.308], [0.373, 3.494, 21.494], [5.618, 8.416, 23.324], [2.125, 4.608, 21.783], [9.122, 5.971, 23.263], [5.624, 3.169, 23.31], [8.056, 9.803, 11.435], [5.699, 9.846, 15.764], [9.969, 2.215, 13.552], [2.409, 8.327, 16.054], [4.475, 7.284, 17.21], [0.327, 6.367, 15.484], [4.047, 0.889, 15.81], [5.14, 8.996, 13.626], [4.658, 7.24, 14.744], [0.659, -0.076, 14.41], [6.164, 6.168, 16.257], [7.389, 5.708, 14.869], [7.313, 7.66, 17.384], [6.445, 3.575, 14.442], [3.426, 10.23, 14.053], [9.154, 2.083, 19.053], [3.428, 5.708, 13.043], [2.574, 3.694, 12.279]]}, "run_times": ["melt and quench of 2 cells with the learned potential PET-MAD, 64 runs (162 atoms): 1,805 to 4,701 s each on 4 vCPUs (AMD EPYC, Intel Xeon).", "r²SCAN relaxation, 128 runs (162 atoms): 118 to 1,779 s each on 16 vCPUs (AMD EPYC, Intel Xeon).", "HSE06 single point, 4 runs (162 atoms): 430 to 992 s each on 16 vCPUs (AMD EPYC, Intel Xeon)."]}